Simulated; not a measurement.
{"formula": "Cu2HgS", "space_group": "I-42d", "property": "effective masses", "method": {"name": "r²SCAN without spin–orbit coupling or phonons, as the bare bands' conductivity masses, averaged over each edge's carriers at 300 K", "program": "The DFT code and BoltzTraP2 26.3.1", "known_error": "In our tests against HSE06 with spin–orbit coupling, r²SCAN's mean masses were 8% off for the electrons of 12 semiconductors and 13% off for the holes of nine, which were mostly too light."}, "notes": ["A carrier's mass is the harmonic mean over directions.", "The distance to the next band is the least at one k-point, among the states within 0.1 eV of the edge.", "Spin–orbit coupling on its heavy atoms can change the masses markedly.", "Coordinates of k are in the reciprocal axes of the conventional cell.", "The remaining notes are on the crystal's structure and ground state.", "r²SCAN puts Cu's and Ag's filled d levels too high, so such a compound's gap is typically 0.6 to 1.1 eV too narrow, and can close."], "values": {"electron_mass_mₑ": 0.33, "electron_masses_by_direction_mₑ": {"in the ab plane": 0.39, "along c": 0.25}, "electron_density_of_states_mass_mₑ": 0.84, "effective_density_of_conduction_states_at_300_K_per_cm3": 1.9e+19, "conduction_bottom_at": "near k = (0.51, 0, 0)", "distance_to_the_next_conduction_band_eV": 0.53, "hole_mass_mₑ": 0.86, "hole_masses_by_direction_mₑ": {"in the ab plane": 0.68, "along c": 1.9}, "hole_density_of_states_mass_mₑ": 2.5, "effective_density_of_valence_states_at_300_K_per_cm3": 1e+20, "valence_top_at": "near k = (0.51, 0, 0)", "distance_to_the_next_valence_band_eV": 0.28}, "structure": {"cell": {"a": 5.258, "c": 12.357}, "sites": [["Cu", "8d", 0.3635, 0.25, 0.125], ["Hg", "4a", 0, 0, 0], ["S", "4b", 0, 0, 0.5]], "relaxed_in": "r²SCAN", "starting_structure": "a calculated one from the Alexandria database"}, "ground_state": {"method": "r²SCAN", "program": "dft", "energy_above_hull_meV_per_atom": 74, "magnetic_order": "none"}, "run_times": {"this_property": ["r²SCAN single point with band energies, 3 runs (8 atoms, 75 k-points): from 17 s (bands at 38 k-points) to 61 s (bands at 166 k-points) on 4 vCPUs (Intel Xeon), summing to 2.1 min.", "r²SCAN single point with band energies, 3 runs (8 atoms, 75 k-points): from 17 s (bands at 249 k-points) to 57 s (bands at 320 k-points) on 16 vCPUs (Intel Xeon), summing to 1.8 min.", "BoltzTraP2, band interpolation and Boltzmann transport (8 atoms, 3 bands, 593 irreducible k-points): 19 s on 4 vCPUs (Intel Xeon).", "Together these used 39 vCPU-minutes."]}}